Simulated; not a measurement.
{"formula": "K2NaScF6", "space_group": "I4/m", "property": "relaxed structure and formation energy", "method": {"name": "r²SCAN", "program": "dft", "known_error": "On oxides and halides in our tests, it missed measured formation enthalpies by 0.07 eV per atom and volumes by 1% on average. Its competing phases and elements may have used any of our builds. Put on one zero, their energies agreed within 0.13 meV per atom in nine of ten, but about one magnetic run in fifty ended in another state."}, "notes": ["A learned potential took the relaxation's first steps, and DFT finished it. No distortion of lower symmetry was looked for, except any that an order of spins or orbitals brings, so the crystal may be unstable against one.", "The hull is built from a list of measured and predicted phases of these elements, in the same method. Most of those were relaxed by a learned potential and then loosely by DFT, which in a few left the potential's cell as it was.", "In our tests the cohesive energies of 22 transition metals missed by 0.4 eV per atom on average, and a compound carries its elements' errors in proportion.", "A label such as F1 counts that element's sites, in the structure's order.", "The formation energy is relative to bcc K, bcc Na, hcp Sc (ferromagnetic in r²SCAN, unlike the real metal; the moments lower that metal by about 40 meV per Sc atom) and F₂ molecules.", "The gap of a halide in r²SCAN is typically 25 to 35% too narrow, by our tests."], "caution": "Some of these results are doubtful; see the notes after them.", "structure": {"cell": {"a": 5.918, "c": 8.524}, "sites": [["K", "4d", 0, 0.5, 0.25], ["Na", "2a", 0, 0, 0], ["Sc", "2b", 0, 0, 0.5], ["F", "4e", 0, 0, 0.2636], ["F", "8h", 0.2197, 0.3081, 0]], "relaxed_in": "r²SCAN", "before_relaxation": {"source": "a calculated one from the Open Quantum Materials Database", "space_group": "I4/m", "cell": {"a": 5.8, "c": 8.392}, "sites": [["K", "4d", 0, 0.5, 0.25], ["Na", "2a", 0, 0, 0], ["Sc", "2b", 0, 0, 0.5], ["F", "4e", 0, 0, 0.2604], ["F", "8h", 0.2103, 0.3124, 0]]}}, "values": {"formation_energy_eV_per_atom": -3.582, "energy_above_hull_meV_per_atom": 0, "cohesive_energy_eV_per_atom": 4.79, "band_gap_eV": 7.91, "gap_is_direct": true, "least_direct_gap_eV": 7.91, "density_g_per_cm3": 2.89, "volume_Å3_per_atom": 14.93, "magnetic_order": "none", "dimensions_of_bonding": 3, "is_polar": false, "nearest_neighbours_Å": {"Sc–F": 2.01, "Na–F": 2.24, "K–F": 2.74}, "neighbours": {"K": "12 F (4 at 2.74, 4 at 2.96 and 4 at 3.26 Å) [distorted KF₁₂ cuboctahedron]", "Na": "6 F (4 at 2.24 and 2 at 2.25 Å) [NaF₆ octahedron]", "Sc": "6 F at 2.01 Å [ScF₆ octahedron]", "F1": "1 Sc at 2.01 Å, 1 Na at 2.25 Å and 4 K at 2.96 Å", "F2": "1 Sc at 2.01 Å, 1 Na at 2.24 Å and 4 K (2 at 2.74 and 2 at 3.26 Å)"}, "shortest_distances_of_other_pairs_Å": {"K–Na": 3.65, "K–Sc": 3.65}, "lowest_mixture_of_other_formulas": [{"formula": "K3ScF6", "space_group": "P2_1/c", "share_of_atoms": 0.667, "formation_energy_eV_per_atom": -3.566, "structure_is_by_analogy": true}, {"formula": "Na3ScF6", "space_group": "P2_1/c", "share_of_atoms": 0.333, "formation_energy_eV_per_atom": -3.519, "structure_is_from": "the Materials Project"}], "energy_above_that_mixture_meV_per_atom": -31}, "measured": ["Measured on K2NaScF6 (Fm-3m): volume 15.20 Å³/atom (diffraction)."], "notes_on_the_results": {"notes": ["Through its 6 F, Na shares corners with 6 Sc. Through its 6 F, Sc shares corners with 6 Na. That count leaves out K.", "Another structure of this formula, one from Alexandria in space group P2_1/c, is level with the crystal, and has nearly the same volume.", "Another structure of this formula, a measured one (COD 4344485) in space group Fm-3m, lies 4 meV per atom above the crystal, which counts as a tie, and has nearly the same volume.", "No moments survive from a start with parallel spins.", "The band gap is direct, at Γ. The valence bands are as high at the zone-boundary point k = (0.5, 0.5, 0), to within 0.01 eV. Here k is in the reciprocal axes of the conventional cell."]}, "run_times": {"relaxation_and_ground_state": ["The learned potential PET-MAD, first guess at the structure, which DFT may not use (10 atoms): 12 s on 4 vCPUs (AMD EPYC).", "r²SCAN single point, 2 runs (10 atoms): 7 s (4×4×4 k-mesh, spin-polarised) and 8 s (245 k-points) on 4 vCPUs (Intel Xeon).", "r²SCAN relaxation (10 atoms, 4×4×4 k-mesh, 4 steps): 10 s on 4 vCPUs (Intel Xeon).", "r²SCAN single point with band energies, 2 runs (10 atoms, 4×4×4 k-mesh): 7 s (bands at 19 k-points) and 15 s (bands at 76 k-points) on 4 vCPUs (Intel Xeon).", "Together these used 3.9 vCPU-minutes."]}}